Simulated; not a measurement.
{"formula": "RuIr2Ga4", "space_group": "I4/mmm", "property": "Bader charges", "method": {"name": "r²SCAN, with Bader's analysis of the density", "program": "our DFT code", "known_error": "In our tests on over 100 crystals, our DFT code's and VASP's mean charges of an element differed by 0.01 e in the median, and by about 0.3 e at most, in perchlorates, where our DFT code's match a calculation with all the electrons."}, "notes": ["A Bader charge is not an oxidation state: in a salt it's usually smaller, and in an alloy it also counts how the atoms share the space.", "Our own script averages the atoms' charges, and gives any maximum of the density on a bond between two like atoms of a non-metal or metalloid to those atoms.", "Electrons between the atoms, as in an electride, count as an atom's unless the density has a maximum there.", "The values leave out spin–orbit coupling."], "structure": {"cell": {"a": 5.978, "c": 5.916}, "sites": [["Ru", "2a", 0, 0, 0], ["Ir", "4c", 0, 0.5, 0], ["Ga", "8f", 0.25, 0.25, 0.25]], "relaxed_in": "r²SCAN", "starting_structure": "a calculated one from the Alexandria database"}, "values": {"mean_charges_e": {"Ru": -0.62, "Ir": -1.06, "Ga": 0.69}, "mean_basin_volumes_Å3": {"Ru": 17.7, "Ir": 19.7, "Ga": 12.1}}, "ground_state": {"method": "r²SCAN", "program": "our DFT code", "energy_above_hull_meV_per_atom": 83, "magnetic_order": "none"}, "run_times": {"this_property": ["Our DFT code, r²SCAN single point with Bader charges (7 atoms, 864 k-points): 12 s on 4 vCPUs (AMD EPYC)."]}}